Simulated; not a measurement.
{"formula": "PbBiO2Cl", "space_group": "Cmcm", "property": "relaxed structure and ground state", "method": {"name": "revPBE", "program": "dft", "in_general": "The crystal is relaxed with density functional theory in a plane-wave PAW code, using revPBE, a GGA functional, with spin. DFT starts from a learned potential's guess (PET-MAD or PET-OMat) where that lies near the starting structure, and from the starting structure too where the guess goes far. A few collinear magnetic orders are tried wherever a moment survives, and the relaxation keeps the starting symmetry unless such an order lowers it. All this is at 0 K, for perfectly ordered crystals, without zero-point energy, spin–orbit coupling, a Hubbard U or long-range dispersion forces.", "caveats": ["Spin–orbit coupling, which is left out, may narrow this gap. In our tests on 266 insulators with bismuth, pooled over methods from PBE and r²SCAN to hybrids and G₀W₀, it took 0.45 eV off the gap in the median, and up to 1.7."]}, "structure": {"cell": {"a": 5.777, "b": 13.047, "c": 5.704}, "sites": [["Pb", "4c", 0, 0.1044, 0.25], ["Bi", "4c", 0, 0.4157, 0.25], ["O", "8e", 0.2641, 0, 0], ["Cl", "4c", 0, 0.7571, 0.25]], "relaxed_in": "revPBE", "starting_structure": "a measured one from the Crystallography Open Database", "before_relaxation": {"space_group": "Cmcm", "cell": {"a": 5.627, "b": 12.425, "c": 5.575}, "sites": [["Pb", "4c", 0, 0.115, 0.25], ["Bi", "4c", 0, 0.41, 0.25], ["O", "8e", 0.25, 0, 0], ["Cl", "4c", 0, 0.75, 0.25]]}}, "values": {"volume_Å3_per_atom": 21.5, "density_g_per_cm3": 7.47, "formation_energy_eV_per_atom": -1.161, "band_gap_eV": 2.27, "least_direct_gap_eV": 2.31, "magnetic_order": "none"}, "measured": ["Measured at an unlisted temperature: a = 5.627 Å, b = 12.425 Å and c = 5.575 Å (Arkiv for Mineralogi och Geologi 2, 565, 1960; COD 9012425). The relaxed volume is 10.3% larger. In the measured cell, the relaxed fractional coordinates put every atom within 0.14 Å of its measured place."], "notes_on_the_results": {"notes": ["Relaxed PbBiO₂Cl: space group Cmcm, 10 atoms in the primitive cell, 21.50 Å³ per atom, 7.47 g/cm³", "Neighbours: Pb has 4 O at 2.49 Å and 4 Cl (2 at 3.38 and 2 at 3.51 Å). Bi has 4 O at 2.26 Å [BiO₄, all to one side, with angles of 74, 78 and 122°]. O has 2 Bi at 2.26 Å (106° apart) and 2 Pb at 2.49 Å. Cl has 4 Pb (2 at 3.38 and 2 at 3.51 Å). The shortest Bi–Bi distance is 3.60 Å, Pb–Bi 3.80 Å and Pb–Pb 3.94 Å.", "Formation energy: −1.161 eV per atom, from fcc Pb (space group Fm-3m), rhombohedral Bi (space group R-3m), O₂ molecules and Cl₂ molecules.", "Magnetism: no moments survive from a start with parallel spins.", "Band gap (revPBE): 2.27 eV, indirect, from a point near k = (0.38, 1, 0.39) to Γ. The least direct gap is 2.31 eV, at Γ. Spin–orbit coupling, which is left out, may narrow this gap. In our tests on 266 insulators with bismuth, pooled over methods from PBE and r²SCAN to hybrids and G₀W₀, it took 0.45 eV off the gap in the median, and up to 1.7. Here k is in the reciprocal axes of the conventional cell."]}, "run_times": {"this_calculation": ["revPBE single point (10 atoms, 48 k-points, spin-polarised): 5 s on 4 vCPUs (AMD EPYC).", "revPBE relaxation (10 atoms, 48 k-points, 7 steps): 8 s on 4 vCPUs (AMD EPYC).", "revPBE relaxation (10 atoms, 200 k-points, 2 steps): 6 s on 16 vCPUs (AMD EPYC).", "revPBE single point with band energies, 3 runs (10 atoms, 48 k-points): from 5 s (bands at 20 k-points) to 8 s (bands at 11 k-points) on 4 vCPUs, summing to 20 s.", "Together these used 3.8 vCPU-minutes."]}}